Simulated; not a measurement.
{"formula": "NaVP2S6", "space_group": "Fdd2", "property": "band gap", "method": {"name": "HSE06, without phonons or spin–orbit coupling", "program": "dft", "known_error": "In our tests on 44 magnetic insulators of 3d metals, HSE06 missed the measured gap, mostly an edge of absorption, by 0.7 eV on average, and was usually too wide."}, "notes": ["The least direct gap is taken within one spin.", "HSE06 can open a false gap in a magnetic chalcogenide, pnictide or intermetallic compound of V, Cr, Fe, Co or Ni that is really a metal, or make a real gap far too wide: in one of our tests three times the measured one.", "Coordinates of k are in the reciprocal axes of the conventional cell.", "The remaining notes are on the crystal's structure and ground state.", "r²SCAN can choose the wrong magnetic order, or give one to a crystal that really has none."], "values": {"band_gap_eV": 2.33, "gap_type": "indirect", "valence_top_at": "zone-boundary point k = (0.5, 0.5, 0.5)", "conduction_bottom_at": "Γ", "least_direct_gap_eV": 2.43, "least_direct_gap_at": "zone-boundary point k = (0.5, 0.5, 0.5)"}, "structure": {"cell": {"a": 8.082, "b": 11.127, "c": 21.215}, "sites": [["Na", "8a", 0, 0, 0], ["V", "8a", 0, 0, 0.3362], ["P", "16b", 0.112, 0.4419, 0.6726], ["S", "16b", 0.0073, 0.2776, 0.8468], ["S", "16b", 0.0279, 0.2345, 0.5055], ["S", "16b", 0.0275, 0.2705, 0.6628]], "relaxed_in": "r²SCAN", "starting_structure": "a guess, made by putting other elements into another crystal's structure, and relaxing or resizing it with learned potentials"}, "ground_state": {"method": "r²SCAN", "program": "dft", "energy_above_hull_meV_per_atom": 0, "band_gap_eV": 0.72, "magnetic_order": "ferromagnetic"}, "notes_on_the_results": {"notes": ["Both edges belong to the majority spin."]}, "run_times": {"this_property": ["HSE06 single point with band energies (20 atoms, 3×3×3 k-mesh, bands at 5 k-points, spin-polarised): 69 s on 16 vCPUs (Intel Xeon)."]}}